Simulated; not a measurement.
{"formula": "NaLi3Ce2Se6", "space_group": "C2/m", "property": "electric field gradients and quadrupole couplings", "method": {"name": "r²SCAN", "program": "dft", "known_error": "In our tests on 74 crystals, 83 quadrupole couplings of various elements lay typically 10% from the measured ones, and within 25% four times in five, though small ones can be far off."}, "notes": ["The gradients are for atoms at rest. Vzz is the tensor's principal value of largest size. A coupling is the size of eQVzz/h, for the isotope's tabulated quadrupole moment Q (Stone, IAEA, INDC(NDS)-0833, 2021). A site's number counts its element's sites in the structure's order.", "Spin–orbit coupling is left out, which can move the gradients at and beside Ce. In our tests it moved some heavy elements' by next to nothing, and Bi's in Bi₂Se₃ by over half.", "The remaining notes are on the crystal's structure and ground state.", "r²SCAN leaves the 4f electron of trivalent Ce at the Fermi level, which can make an insulator a metal. A partly filled 4f shell has several states in r²SCAN, and a calculation can end in one that is up to 0.1 eV per atom above the lowest."], "caution": "Some of these results are doubtful; see the notes after them.", "structure": {"cell": {"a": 17.294, "b": 4.173, "c": 8.097, "beta": 101.69}, "sites": [["Na", "2a", 0, 0, 0], ["Li", "2c", 0, 0, 0.5], ["Li", "4i", 0.3392, 0, 0.1654], ["Ce", "4i", 0.3421, 0, 0.6792], ["Se", "4i", 0.1687, 0, 0.5757], ["Se", "4i", 0.1741, 0, 0.0902], ["Se", "4i", 0.4986, 0, 0.2641]], "relaxed_in": "r²SCAN", "starting_structure": "a calculated one from the Alexandria database"}, "values": {"sites": {"Na": {"Vzz_1e21_V_per_m2": 0.174, "asymmetry": 0.65, "Vzz_axis": "at 36° to its shortest bond (to Se)", "isotope": "23Na", "quadrupole_coupling_size_MHz": 0.437, "highest_NQR_line_MHz": 0.233}, "Li1": {"Vzz_1e21_V_per_m2": 0.075, "asymmetry": 0.3, "isotope": "7Li", "quadrupole_coupling_size_MHz": 0.073, "highest_NQR_line_MHz": 0.037}, "Li2": {"Vzz_1e21_V_per_m2": -0.092, "asymmetry": 0.12, "isotope": "7Li", "quadrupole_coupling_size_MHz": 0.089, "highest_NQR_line_MHz": 0.044}, "Ce": {"Vzz_1e21_V_per_m2": null}, "Se1": {"Vzz_1e21_V_per_m2": 0.73, "asymmetry": 0.81}, "Se2": {"Vzz_1e21_V_per_m2": 0.84, "asymmetry": 0.87}, "Se3": {"Vzz_1e21_V_per_m2": -3.25, "asymmetry": 0.03}}}, "ground_state": {"method": "r²SCAN", "program": "dft", "energy_above_hull_meV_per_atom": 60, "magnetic_order": "none"}, "notes_on_the_results": {"notes": ["In 10²¹ V/m², Vzz comes out as +5.16 (asymmetry 0.83) at Ce. That isn't given as a value, since the f shell may be partly filled, and this calculation can't be relied on for which of its orbitals are filled.", "Where the asymmetry is near 1, Vzz's sign and axis say little.", "The remaining notes are on the crystal's structure and ground state.", "At its size, the gap in r²SCAN is typically 20 to 40% too narrow, by our tests, and can be under half the real one.", "Its Ce comes out tetravalent, with no moment, which is doubtful in a compound without N, O, F or Cl: in our tests Ce was trivalent in all 30 such compounds that had a gap and a measured structure, though most of their formulas ask for that. So the real crystal, if it exists, may have moments on Ce, and then a narrower gap or none, whatever the method's usual error."]}, "run_times": {"this_property": ["r²SCAN single point with electric field gradients (12 atoms, 162 k-points): 85 s on 4 vCPUs (Intel Xeon)."]}}